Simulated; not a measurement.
{"formula": "Ba3TeO4Cl2", "space_group": "Amm2", "property": "orbital make-up of the electronic states", "method": {"name": "r²SCAN, with Löwdin's projections of the states", "program": "our DFT code", "known_error": "In our tests on 61 crystals, our DFT code and VASP agreed within 0.05 eV on a centre and 1 point on a share nine times in ten, but another choice of orbitals often changes a share by 10 to 60% of itself, and typically moves a centre by 0.1 eV, or by 0.3 for an early metal's d and 0.7 for a metal's p."}, "notes": ["Our DFT code projects the states on free atoms' orbitals, made orthogonal by Löwdin's method, and our own script averages over energy, so counts and shares are approximate.", "A shell's centre is the mean energy of the middle 80% of its filled states, over all its element's atoms, and its marks are the means around their 10% and 90% points. Its count includes its share of the bonds, so a formally empty shell has one too.", "What a shell has below the lowest energy that is counted, as in the 2s bands of N, O and F, is left out, so its count can be short.", "Energies are from the valence-band top, and states are counted down to −12 eV, or −17 for Ba 5p and Te 5s. A shell may have gaps between its marks, so its centre is a mean and needn't be a level. Weight in a distant band can pull a mark far out, and the centre too.", "The shares of the highest filled and the lowest empty state are means over any states that are degenerate with them. Those within 0.3 eV can differ, since a flatter band nearby can outweigh that state.", "The rest of the states lies in shells that aren't named, such as most elements' outer s, or in no orbital, as between the atoms. Most metals' empty p shells aren't projected on, so their neighbours' counts and shares take in part of that weight.", "The empty d shell of Ba is projected on for the shares, and not for the counts.", "The d shell of Ba is wide enough to take in part of the neighbours' states, so its weight in the filled states can be too high.", "These states are calculated without spin–orbit coupling, which would split Ba 5p and Te 5p.", "The remaining notes are on the crystal's structure and ground state.", "The gap in r²SCAN is typically 20 to 30% too narrow, by our tests."], "structure": {"cell": {"a": 5.845, "b": 5.847, "c": 13.54}, "sites": [["Ba", "2a", 0, 0, 0], ["Ba", "2a", 0, 0, 0.2926], ["Ba", "2b", 0.5, 0, 0.5083], ["Te", "2b", 0.5, 0, 0.8358], ["Cl", "2a", 0, 0, 0.6208], ["Cl", "2b", 0.5, 0, 0.1335], ["O", "8f", 0.2764, 0.2244, 0.8888]], "relaxed_in": "r²SCAN", "starting_structure": "a calculated one, made by putting other elements into a structure from the Materials Project or the Crystallography Open Database and relaxing it with the learned potential PET-OMat"}, "values": {"filled_shells": {"Ba 5p": {"electrons_per_atom": 5.9, "centre_eV": -10.96, "lower_mark_eV": -11.4, "upper_mark_eV": -10.0}, "Te 5s": {"electrons_per_atom": 1.3, "centre_eV": -8.06, "lower_mark_eV": -10.9, "upper_mark_eV": -0.6}, "Te 5p": {"electrons_per_atom": 2.0, "centre_eV": -3.71, "lower_mark_eV": -4.4, "upper_mark_eV": -0.6}, "Cl 3p": {"electrons_per_atom": 5.8, "centre_eV": -2.46, "lower_mark_eV": -3.0, "upper_mark_eV": -2.0}, "O 2p": {"electrons_per_atom": 5.2, "centre_eV": -1.77, "lower_mark_eV": -5.2, "upper_mark_eV": -0.3}}, "shares_within_0.3_eV_of_the_valence_band_top_percent": {"O 2p": 75, "Te 5p": 9, "Te 5s": 5, "Ba 5d": 4, "Cl 3p": 2, "the rest": 4}, "shares_within_0.3_eV_of_the_conduction_band_bottom_percent": {"Ba 5d": 42, "Te 5p": 22, "O 2p": 13, "Te 5s": 6, "Cl 3p": 2, "the rest": 15}, "shares_of_the_highest_filled_state_percent": {"O 2p": 65, "Te 5p": 16, "Te 5s": 9, "Cl 3p": 3, "Ba 5d": 2, "the rest": 5}, "shares_of_the_lowest_empty_state_percent": {"Ba 5d": 48, "Te 5p": 19, "O 2p": 13, "Te 5s": 6, "Cl 3p": 2, "the rest": 12}}, "ground_state": {"method": "r²SCAN", "program": "our DFT code", "energy_above_hull_meV_per_atom": 35, "magnetic_order": "none"}, "notes_on_the_results": {"notes": ["The highest energy at which Ba 5p holds most of the states is −10.61 eV, and the next band begins 1.70 eV above that."]}, "run_times": {"this_property": ["Our DFT code, r²SCAN single point with density of states, 2 runs (10 atoms, 5×5×5 k-mesh, 1,210-point k-mesh for the density of states): 20 to 81 s each on 16 vCPUs.", "Of these, the runs added for the analysis of the shells (methods run: r²SCAN) used 22 vCPU-minutes.", "Of these, the runs added for the analysis of the band edges (methods run: r²SCAN) used 5.3 vCPU-minutes.", "A calculation may also rest on runs that weren't added for it."]}}